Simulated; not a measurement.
{"formula": "Mo6PCl17", "space_group": "Imm2", "property": "relaxed structure and formation energy", "method": {"name": "r²SCAN+U+rVV10 (U = 2.7 eV on Mo)", "program": "dft", "known_error": "On oxides and halides with a U in our tests, it missed measured formation enthalpies by 0.03 eV per atom and volumes by 2% on average. Its competing phases and elements may have used any of our builds. Put on one zero, their energies agreed within 0.13 meV per atom in nine of ten, but about one magnetic run in fifty ended in another state."}, "notes": ["A learned potential took the relaxation's first steps, and DFT finished it. No distortion of lower symmetry was looked for, except any that an order of spins or orbitals brings, so the crystal may be unstable against one.", "The hull is built from a list of measured and predicted phases of these elements, in the same method. Most of those were relaxed by a learned potential and then loosely by DFT, which in a few left the potential's cell as it was.", "The energies of the metals with a U, and of O₂, F₂ and Cl₂, each have a shift that is fitted to measured formation enthalpies.", "A label such as Mo1 counts that element's sites, in the structure's order.", "The formation energy is relative to Mo's fitted energy, black P (measured enthalpies usually start from red P or else from white P, which lies higher) and Cl₂'s fitted energy.", "Our list of phases has no other structure of this formula, so none was compared.", "Its gap is called direct or indirect in the zone of the magnetic cell, which is twice as large as the crystal's primitive cell and folds its bands.", "r²SCAN+U+rVV10 can choose the wrong magnetic order, or give one to a crystal that really has none."], "caution": "Some of these results are doubtful; see the notes after them.", "values": {"formation_energy_eV_per_atom": -1.037, "energy_above_hull_meV_per_atom": 198, "band_gap_eV": 0.43, "gap_is_direct": false, "least_direct_gap_eV": 0.45, "density_g_per_cm3": 3.44, "volume_Å3_per_atom": 24.29, "magnetic_order": "antiferromagnetic", "kind_of_order_is_decided_in_this_method": true, "net_moment_μB_per_formula_unit": 0.0, "dimensions_of_bonding": 1, "is_polar": true, "nearest_neighbours_Å": {"Mo–Cl": 2.3, "Mo–P": 2.63}, "neighbours": {"Mo1": "5 Cl at 2.45 to 2.49 Å and 1 P at 2.63 Å [MoCl₅P octahedron, angles 86 to 94°]", "Mo2": "5 Cl (1 at 2.30, 2 at 2.43 and 2 at 2.45 Å), 1 P at 2.73 Å and 2 Mo at 3.00 and 3.01 Å [MoCl₅P octahedron, angles 86 to 93°]", "Mo3": "5 Cl (1 at 2.32, 2 at 2.44 and 2 at 2.47 Å), 1 P at 2.63 Å and 1 Mo at 3.01 Å [MoCl₅P octahedron, angles 87 to 97°]", "P": "6 Mo (4 at 2.63 and 2 at 2.73 Å)", "Cl1, Cl2, Cl3, Cl4, Cl7 and Cl8": "2 Mo at 2.43 to 2.49 Å (75 to 96° apart)", "Cl5 and Cl6": "1 Mo at 2.30 to 2.32 Å"}, "lowest_mixture_of_other_formulas": [{"formula": "MoCl3", "space_group": "C2/m", "share_of_atoms": 0.944, "formation_energy_eV_per_atom": -1.308, "structure_is_from": "the Materials Project"}, {"formula": "P", "share_of_atoms": 0.042}, {"formula": "Mo", "share_of_atoms": 0.014}], "energy_above_that_mixture_meV_per_atom": 198}, "structure": {"cell": {"a": 7.169, "b": 16.537, "c": 9.834}, "sites": [["Mo", "4c", 0.2549, 0, 0], ["Mo", "4d", 0, 0.0908, 0.4243], ["Mo", "4d", 0, 0.1558, 0.1381], ["P", "2a", 0, 0, 0.1927], ["Cl", "2a", 0, 0, 0.8321], ["Cl", "2b", 0, 0.5, 0.3204], ["Cl", "2b", 0, 0.5, 0.6763], ["Cl", "4c", 0.2368, 0, 0.52], ["Cl", "4d", 0, 0.1733, 0.6129], ["Cl", "4d", 0, 0.2958, 0.1168], ["Cl", "8e", 0.2567, 0.3303, 0.8151], ["Cl", "8e", 0.2538, 0.1476, 0.9739]], "relaxed_in": "r²SCAN+U+rVV10 (U = 2.7 eV on Mo)", "before_relaxation": {"source": "a guess, made by putting other elements into another crystal's structure, and relaxing or resizing it with learned potentials", "space_group": "Imm2", "cell": {"a": 6.876, "b": 16.553, "c": 10.489}, "sites": [["Mo", "4c", 0.2044, 0, 0], ["Mo", "4d", 0, 0.0796, 0.3853], ["Mo", "4d", 0, 0.1385, 0.1333], ["P", "2a", 0, 0, 0.1897], ["Cl", "2a", 0, 0, 0.816], ["Cl", "2b", 0, 0.5, 0.3466], ["Cl", "2b", 0, 0.5, 0.6422], ["Cl", "4c", 0.2405, 0, 0.5001], ["Cl", "4d", 0, 0.1702, 0.5562], ["Cl", "4d", 0, 0.2792, 0.1258], ["Cl", "8e", 0.2411, 0.3437, 0.7899], ["Cl", "8e", 0.242, 0.1424, 0.9695]]}}, "notes_on_the_results": {"notes": ["The crystal's relaxation moved far from the starting structure.", "Through its 1 P and 5 Cl, Mo1 shares edges with 4 Mo, and corners with 2 Mo (Mo–P–Mo 127°). Through its 1 P and 5 Cl, Mo2 shares faces with 2 Mo, and corners with 3 Mo (Mo–P–Mo 127 to 135°). Through its 1 P and 5 Cl, Mo3 shares a face with 1 Mo, edges with 2 Mo, and corners with 2 Mo (Mo–P–Mo 135 to 156°).", "The strongest bonds, judged by their lengths, form chains, and the shortest contact between those is Cl–Cl at 3.40 Å.", "The lowest calculated mixture of competing phases rests on the fitted energy of Mo, with which that metal's compounds are usually off by 0.1 eV for each of its atoms, and seldom by over 0.3. Alloys and other metal-rich compounds of Mo are left out in r²SCAN+U+rVV10, and one of them might lower the mixture.", "In its magnetic order, a distortion shifts atoms by up to 0.01 Å, which is averaged out in the structure that is given.", "Occupations of the d shells' natural orbitals, out of 1 for each spin, with U = 2.7 eV on Mo: Mo1, majority 0.98 × 2, 0.94, 0.43, 0.36 and minority 0.31, 0.29, 0.12, 0.11, 0.09; Mo2, majority 0.98, 0.97, 0.70, 0.44, 0.38 and minority 0.36, 0.32, 0.20, 0.13 × 2; Mo3, majority 0.98, 0.93, 0.80, 0.44, 0.37 and minority 0.35, 0.32, 0.17, 0.15, 0.12.", "The electrons with a U may settle in several states, and this is the lowest that a search found in this cell.", "A U works against bonds between atoms of Mo or W, and favours moments in their place. In our tests the U stretched the Mo–Mo pairs of four halides 0.6 to 0.7 Å beyond their measured lengths, which r²SCAN alone missed by 0.2 to 0.3. It stretched two other crystals' by 0.2, and left several as they were. In this crystal, atoms of Mo or W have moments, and their polyhedra share edges or faces. Not all such neighbours really bond. But if these do, their moments, their couplings and the gap may be false, and a form with shorter bonds may be more stable.", "The gap in r²SCAN+U+rVV10 may be too narrow, but a U on Mo or W can also open a gap in a crystal that is really a metal."]}, "run_times": {"relaxation_and_ground_state": ["The learned potential PET-MAD, first guess at the structure, which DFT may not use (24 atoms): 11 s on 4 vCPUs (Intel Xeon).", "r²SCAN+U+rVV10 single point, 70 runs: from 9 s to 2.7 min (both of those: 24 atoms, 24 k-points, spin-polarised, light settings) on 16 vCPUs, summing to 41 min.", "r²SCAN+U+rVV10 search for the lowest filling of the orbitals, 2 runs (24 atoms, spin-polarised, light settings): 9.7 min (6 k-points) and 21 min (9 k-points) on 4 vCPUs (Intel Xeon).", "r²SCAN+U+rVV10 search for the lowest filling of the orbitals (48 atoms, 4 k-points, spin-polarised, light settings): 68 s on 16 vCPUs (Intel Xeon).", "r²SCAN+U+rVV10 relaxation, 7 runs (spin-polarised): from 63 s (24 atoms, 72 k-points, 2 steps) to 14 min (24 atoms, 72 k-points, 13 steps) on 16 vCPUs, summing to 29 min.", "r²SCAN+U+rVV10 single point, 2 runs (24 atoms, 24 k-points, spin-polarised): 1.8 min (light settings) and 2.6 min on 16 vCPUs (Intel Xeon).", "r²SCAN+U+rVV10 single point with band energies, 2 runs (48 atoms, 48 k-points, spin-polarised): 2.9 min (bands at 88 k-points) and 3.6 min (bands at 14 k-points) on 16 vCPUs.", "Together these used 24 vCPU-hours."]}}